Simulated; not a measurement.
{"formula": "CrMnSi2", "space_group": "P2_1", "property": "magnetic ground state among collinear orders", "method": {"name": "r²SCAN", "program": "dft", "known_error": "On metals of V to Ni other than oxides and halides in our tests, it told rightly whether a magnet has a net moment or is an antiferromagnet in 82 of 96, made strong magnets' net moments 14% too large on average, and gave moments to 13 of 22 that have no magnetic order. Its competing phases and elements may have used any of our builds. Put on one zero, their energies agreed within 0.13 meV per atom in nine of ten, but about one magnetic run in fifty ended in another state."}, "notes": ["The moments are spins alone, and a site's is that within a sphere whose radius is about 0.4 of its atom's shortest bond.", "A label such as Si1 counts that element's sites, in the structure's order.", "Moments that are too large can reverse the polarisation's sign, as they do in iron.", "r²SCAN puts the magnetic metals Cr, Fe and Co too low in energy beside many of their compounds, so one that has been made can seem unstable, most of all where that element is among its competing phases.", "In our tests r²SCAN made most magnetic metals' net moments too large, a few by over half. A weak moment can be several times too large, and even a large one may not be real."], "caution": "Some of these results are doubtful; see the notes after them.", "values": {"magnetic_order": "ferromagnetic", "kind_of_order_is_decided_in_this_method": true, "net_moment_μB_per_formula_unit": 2.99, "magnetisation_T": 0.73, "site_moments_μB": {"Cr": 1.28, "Mn": 1.81, "Si1": -0.08, "Si2": -0.08}, "spin_polarisation_at_fermi_level_percent": -77, "list_of_orders": [{"order": "parallel spins", "energy_meV_per_magnetic_atom": 0}, {"order": "spins opposed in none of the Cr–Mn pairs at 2.79 Å, all of the Cr–Cr pairs at 2.81 Å, half of the Cr–Mn pairs at 2.81 Å and all of the Cr–Cr pairs at 4.14 Å", "energy_meV_per_magnetic_atom": 47}, {"order": "spins opposed in none of the Cr–Mn pairs at 2.79 Å, none of the Cr–Cr pairs at 2.81 Å, all of the Cr–Mn pairs at 2.81 Å and all of the Cr–Cr pairs at 4.14 Å", "energy_meV_per_magnetic_atom": 48}, {"order": "spins opposed in all of the Cr–Mn pairs at 2.79 Å, half of the Cr–Cr pairs at 2.81 Å, none of the Cr–Mn pairs at 2.81 Å and half of the Cr–Cr pairs at 4.14 Å (1.6 μB on Cr and 1.8 μB on only half of the Mn)", "energy_meV_per_magnetic_atom": 89}]}, "structure": {"cell": {"a": 4.563, "b": 4.567, "c": 4.565, "beta": 90.22}, "sites": [["Cr", "2a", 0.1392, 0, 0.1136], ["Mn", "2a", 0.3647, 0.726, 0.6123], ["Si", "2a", 0.1547, 0.2063, 0.5956], ["Si", "2a", 0.3436, 0.5167, 0.0941]], "relaxed_in": "r²SCAN", "starting_structure": "a calculated one from the Materials Project"}, "ground_state": {"method": "r²SCAN", "program": "dft", "energy_above_hull_meV_per_atom": 42}, "notes_on_the_results": {"notes": ["By their coarse meshes of k-points, the list's energies can be several meV off.", "The polarisation is averaged over about 0.1 eV, and is negative since it favours the minority spin.", "This is the lowest state found from 23 collinear starts. The list's distances and energies, per Cr or Mn atom, are from rougher runs with fewer k-points, on the structure relaxed from parallel spins. With the two compared states relaxed and with the full k-points, the best other state (spins opposed in none of the Cr–Mn pairs at 2.79 Å, none of Cr–Cr at 2.81 Å, all of Cr–Mn at 2.81 Å and all of Cr–Cr at 4.14 Å) lies 37 meV per Cr or Mn atom higher. The list leaves out further states, from +52 up.", "The majority spin has a gap of 0.21 eV, with the Fermi level within 0.05 eV of its lower edge."]}}